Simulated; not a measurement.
{"formula": "YMnRh2", "space_group": "Fm-3m", "property": "magnetic ground state among collinear orders", "method": {"name": "r²SCAN", "program": "dft", "known_error": "On metals of V to Ni other than oxides and halides in our tests, it told rightly whether a magnet has a net moment or is an antiferromagnet in 82 of 96, made strong magnets' net moments 14% too large on average, and gave moments to 13 of 22 that have no magnetic order. Its competing phases and elements may have used any of our builds. Put on one zero, their energies agreed within 0.13 meV per atom in nine of ten, but about one magnetic run in fifty ended in another state."}, "notes": ["The moments are spins alone, and a site's is that within a sphere whose radius is about 0.4 of its atom's shortest bond.", "The polarisation is averaged over about 0.1 eV.", "Moments that are too large can reverse the polarisation's sign, as they do in iron.", "In our tests r²SCAN made most magnetic metals' net moments too large, a few by over half. A weak moment can be several times too large, and even a large one may not be real."], "caution": "Some of these results are doubtful; see the notes after them.", "structure": {"cell": {"a": 6.47}, "sites": [["Y", "4a", 0, 0, 0], ["Mn", "4b", 0.5, 0.5, 0.5], ["Rh", "8c", 0.25, 0.25, 0.25]], "relaxed_in": "r²SCAN", "starting_structure": "a calculated one from the Alexandria database"}, "values": {"magnetic_order": "ferromagnetic", "kind_of_order_is_decided_in_this_method": true, "net_moment_μB_per_formula_unit": 4.68, "magnetisation_T": 0.81, "site_moments_μB": {"Y": -0.09, "Mn": 4.13, "Rh": 0.4}, "spin_polarisation_at_fermi_level_percent": 15, "list_of_orders": [{"order": "parallel spins", "energy_meV_per_magnetic_atom": 0}, {"order": "spins opposed in 1/4 of the Mn–Mn pairs at 4.57 Å and half at 6.47 Å", "energy_meV_per_magnetic_atom": 34}, {"order": "spins opposed in half of the Mn–Mn pairs at 4.57 Å and all at 6.47 Å", "energy_meV_per_magnetic_atom": 37}, {"order": "spins opposed in 2/3 of the Mn–Mn pairs at 4.57 Å and 1/3 at 6.47 Å", "energy_meV_per_magnetic_atom": 73}]}, "ground_state": {"method": "r²SCAN", "program": "dft", "energy_above_hull_meV_per_atom": 31}, "notes_on_the_results": {"notes": ["By their coarse meshes of k-points, the list's energies can be several meV off.", "This is the lowest state found from six collinear starts. The list's distances and energies, per Mn, are from rougher runs with fewer k-points, on the structure relaxed from parallel spins. With the two compared states relaxed and with the full k-points, the best other state of short period (spins opposed in half of the pairs at 4.57 Å and all at 6.47 Å) lies 39 meV per Mn higher. An order that turns over less often, as with two layers up and two down, or unevenly, as with one spin in four, lies closer to parallel spins, at +34 meV per Mn in the rougher runs, but isn't counted as the best other state. The list leaves out further states, from +90 up."]}}